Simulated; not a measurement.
{"formula": "Ti6Pb2O", "space_group": "P-3m1", "property": "relaxed structure and formation energy", "method": {"name": "r²SCAN", "program": "dft", "known_error": "On alloys and other crystals with few anions or none in our tests, it missed measured formation enthalpies by 0.05 eV per atom and volumes by 1.5% on average. Its competing phases and elements may have used one too. Put on one zero, their energies agreed within 0.13 meV per atom in nine of ten, but about one magnetic run in fifty ended in another state."}, "notes": ["A learned potential took the relaxation's first steps, and DFT finished it. No distortion of lower symmetry was looked for, except any that an order of spins or orbitals brings, so the crystal may be unstable against one.", "The values with spin–orbit coupling rest on a further run, with no atom moved and the spins started along c. All the others leave it out.", "The hull is built from a list of measured and predicted phases of these elements, in the same method. Most of those were relaxed by a learned potential and then loosely by DFT, which in a few left the potential's cell as it was.", "In our tests the cohesive energies of 22 transition metals missed by 0.4 eV per atom on average, and a compound carries its elements' errors in proportion.", "Without spin–orbit coupling, which lowers free atoms of Tl, Pb, Bi and Po, the cohesive energy is too high.", "The states at the Fermi level are averaged over about 0.1 eV.", "The formation energy is relative to ω-Ti (lower in r²SCAN than its usual form), fcc Pb and O₂ molecules.", "Our list of phases has no other structure of this formula, so none was compared."], "caution": "Some of these results are doubtful; see the notes after them.", "structure": {"cell": {"a": 5.992, "c": 4.808}, "sites": [["Ti", "6i", 0.1612, 0.8388, 0.2655], ["Pb", "2d", "1/3", "2/3", 0.7626], ["O", "1a", 0, 0, 0]], "relaxed_in": "r²SCAN", "before_relaxation": {"source": "a calculated one from the Open Quantum Materials Database", "space_group": "P-3m1", "cell": {"a": 6, "c": 4.804}, "sites": [["Ti", "6i", 0.1609, 0.8391, 0.2648], ["Pb", "2d", "1/3", "2/3", 0.762], ["O", "1a", 0, 0, 0]]}}, "values": {"formation_energy_eV_per_atom": -0.763, "energy_above_hull_meV_per_atom": 0, "cohesive_energy_eV_per_atom": 4.83, "band_gap_eV": 0.0, "states_at_fermi_level_per_eV_per_atom": 0.77, "unenhanced_sommerfeld_coefficient_mJ_per_K2_per_mol_of_atoms": 1.81, "density_g_per_cm3": 7.97, "volume_Å3_per_atom": 16.61, "magnetic_order": "antiferromagnetic", "kind_of_order_is_decided_in_this_method": false, "net_moment_μB_per_formula_unit": 0.0, "formation_energy_with_spin_orbit_eV_per_atom": -0.768, "band_gap_with_spin_orbit_eV": 0.0, "states_at_fermi_level_with_spin_orbit_per_eV_per_atom": 0.75, "dimensions_of_bonding": 3, "is_polar": false, "nearest_neighbours_Å": {"Ti–O": 2.1, "Ti–Pb": 2.98}, "neighbours": {"Ti": "1 O at 2.10 Å, 8 Ti at 2.81 to 3.09 Å and 4 Pb (1 at 2.98, 2 at 3.00 and 1 at 3.01 Å)", "Pb": "12 Ti (3 at 2.98, 6 at 3.00 and 3 at 3.01 Å) [anticuboctahedron]", "O": "6 Ti at 2.10 Å [OTi₆ octahedron]"}, "lowest_mixture_of_other_formulas": [{"formula": "Ti2Pb", "space_group": "Pnma", "share_of_atoms": 0.667, "formation_energy_eV_per_atom": -0.146, "structure_is_by_analogy": true}, {"formula": "Ti2O", "space_group": "Pnnm", "share_of_atoms": 0.333, "formation_energy_eV_per_atom": -1.986, "structure_is_by_analogy": true}], "energy_above_that_mixture_meV_per_atom": -4}, "notes_on_the_results": {"notes": ["The relaxed crystal is itself among the listed phases, one from OQMD.", "The magnetic order is undecided, since the lowest states are too close to rank with confidence. DFT often gives a metal weak moments that the real one lacks, so this one's may not be real.", "In its magnetic order, a distortion strains the crystal by up to 0.4% and shifts atoms by up to 0.03 Å, which is averaged out in the structure that is given."]}, "run_times": {"relaxation_and_ground_state": ["The learned potential PET-MAD, first guess at the structure, which DFT may not use (9 atoms): 11 s on 4 vCPUs (AMD EPYC).", "r²SCAN single point, 7 runs (9 atoms): from 7 s (243 k-points, light settings) to 33 s (243 k-points, spin-polarised, light settings) on 4 vCPUs (AMD EPYC), summing to 1.9 min.", "r²SCAN single point, 9 runs (spin-polarised): from 6 s (18 atoms, 144 k-points, light settings) to 38 s (9 atoms, 576 k-points) on 16 vCPUs, summing to 2.5 min.", "r²SCAN relaxation, 3 runs (9 atoms): from 7 s (252 k-points, 5 steps) to 39 s (384 k-points, spin-polarised, 6 steps) on 16 vCPUs (AMD EPYC), summing to 56 s.", "r²SCAN single point (9 atoms, 243 k-points, spin-polarised, light settings): 46 s on 16 vCPUs (AMD EPYC).", "r²SCAN single point with band energies (9 atoms, 576 k-points, bands at 391 k-points, spin-polarised): 65 s on 16 vCPUs (AMD EPYC).", "r²SCAN single point with density of states (9 atoms, 126 k-points, 1,008-point k-mesh for the density of states, spin-polarised): 26 s on 16 vCPUs (AMD EPYC).", "r²SCAN+SOC single point with density of states (9 atoms, 126 k-points, 1,008-point k-mesh for the density of states): 3.5 min on 16 vCPUs (AMD EPYC).", "Together these used 2.6 vCPU-hours."]}}